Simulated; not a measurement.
{"formula": "Ca3SnH2", "space_group": "Cmcm", "property": "Seebeck coefficient against doping and temperature", "of": {"carriers": "electrons"}, "method": {"name": "Boltzmann equation at a constant relaxation time, on r²SCAN's bands with spin–orbit coupling", "program": "The DFT code and BoltzTraP2 26.3.1", "known_error": "In our tests on 18 doped crystals with gaps under 1 eV in r²SCAN, it missed 76 measured coefficients by 24 μV/K in the median, and nine in ten by under 100."}, "notes": ["BoltzTraP2 interpolated the bands from 140 k-points that symmetry leaves distinct, and misses further points near the edges by about 2 meV.", "The undoped values hang on the gap, and the coefficient above all on the assumption that electrons and holes have the same relaxation time. At 300 K they hold only for a perfect crystal, since a real one's defects can outnumber so few carriers.", "Each mass is that of one parabolic band with as many electrons and the same conductivity or Seebeck coefficient. Those are of the electrons alone, and count the undoped crystal's own among them.", "The values without an axis are for grains of all orientations side by side.", "While one sign of carrier conducts, the coefficient depends on how the relaxation time changes with energy, and not on its length. The second set of values has scattering in proportion to the density of states, which in doped crystals missed measurements by more, nearly always falling short, and sometimes had the wrong sign.", "The highest power factor is sought among the dopings of 10¹⁷ to 10²¹ per cm³ that give the coefficient the carriers' own sign, and leave the Fermi level within 0.5 eV of the gap.", "Doping only moves the Fermi level in the static crystal's bands, which is crude at 10²¹ per cm³. Phonon drag and polarons are left out, and whether the crystal can be so doped or so heated isn't calculated."], "caution": "Some of these results are doubtful; see the notes after them.", "values": {"net_doping_per_cm3": [1e+18, 1e+19, 1e+20, 1e+21], "seebeck_coefficient_microvolt_per_K": {"300 K": [-372, -184, -55, null], "600 K": [-266, -262, -103, null], "900 K": [-174, -222, -142, null]}, "seebeck_coefficient_with_scattering_by_density_of_states_microvolt_per_K": {"300 K": [-321, -141, -30, null], "600 K": [-319, -215, -63, null], "900 K": [-238, -219, -92, null]}, "seebeck_coefficient_by_axis_microvolt_per_K": {"a": {"300 K": [-375, -188, -58, null], "600 K": [36, -250, -109, null], "900 K": [46, -90, -147, null]}, "b": {"300 K": [-376, -189, -59, null], "600 K": [-293, -270, -110, null], "900 K": [-164, -223, -151, null]}, "c": {"300 K": [-370, -183, -53, null], "600 K": [-373, -263, -100, null], "900 K": [-266, -261, -138, null]}}, "conductivity_over_relaxation_time_1e18_per_ohm_m_s": {"300 K": [0.091, 0.9, 7.8, null], "600 K": [0.18, 0.85, 7.5, null], "900 K": [0.9, 1.3, 7.2, null]}, "conductivity_over_relaxation_time_by_axis_1e18_per_ohm_m_s": {"a": {"300 K": [0.039, 0.39, 3.6, null], "600 K": [0.12, 0.39, 3.5, null], "900 K": [0.64, 0.72, 3.4, null]}, "b": {"300 K": [0.044, 0.44, 4.1, null], "600 K": [0.087, 0.43, 4.1, null], "900 K": [0.47, 0.67, 3.9, null]}, "c": {"300 K": [0.19, 1.9, 16, null], "600 K": [0.32, 1.7, 15, null], "900 K": [1.6, 2.4, 14, null]}}, "undoped_seebeck_coefficient_microvolt_per_K": {"300 K": -173, "600 K": -167, "900 K": -164}, "undoped_seebeck_coefficient_with_scattering_by_density_of_states_microvolt_per_K": {"300 K": -455, "600 K": -308, "900 K": -239}, "undoped_seebeck_coefficient_by_axis_microvolt_per_K": {"a": {"300 K": 465, "600 K": 200, "900 K": 64}, "b": {"300 K": -339, "600 K": -205, "900 K": -152}, "c": {"300 K": -631, "600 K": -365, "900 K": -264}}, "undoped_conductivity_over_relaxation_time_1e18_per_ohm_m_s": {"300 K": 0.0015, "600 K": 0.14, "900 K": 0.87}, "undoped_conductivity_over_relaxation_time_by_axis_1e18_per_ohm_m_s": {"a": {"300 K": 0.0017, "600 K": 0.13, "900 K": 0.64}, "b": {"300 K": 0.00063, "600 K": 0.066, "900 K": 0.46}, "c": {"300 K": 0.0022, "600 K": 0.23, "900 K": 1.5}}, "undoped_carriers_of_each_sign_per_cm3": {"300 K": 1.1e+16, "600 K": 1.2e+18, "900 K": 8.9e+18}, "fermi_level_above_the_conduction_band_bottom_eV": {"300 K": [-0.05, 0.03, 0.18, null], "600 K": [-0.12, -0.02, 0.17, null], "900 K": [-0.1, -0.06, 0.15, null]}, "conductivity_mass_in_electron_masses": {"300 K": [0.31, 0.31, 0.36, null], "600 K": [0.33, 0.34, 0.37, null], "900 K": [0.36, 0.36, 0.4, null]}, "seebeck_mass_in_electron_masses": {"300 K": [0.39, 0.39, 0.4, null], "600 K": [0.39, 0.39, 0.4, null], "900 K": [0.4, 0.4, 0.41, null]}, "highest_power_factor_over_relaxation_time_1e10_W_per_m_K2_s": {"300 K": 3.2, "600 K": 8.5, "900 K": 14}, "doping_at_that_power_factor_per_cm3": {"300 K": 2e+19, "600 K": 5e+19, "900 K": 1e+20}, "seebeck_coefficient_at_that_power_factor_microvolt_per_K": {"300 K": -136, "600 K": -140, "900 K": -139}, "gap_of_these_bands_eV": 0.36}, "structure": {"cell": {"a": 8.852, "b": 11.364, "c": 5.233}, "sites": [["Ca", "4c", 0, 0.1094, 0.25], ["Ca", "8g", 0.2027, 0.3891, 0.25], ["Sn", "4c", 0, 0.6932, 0.25], ["H", "8e", 0.1516, 0, 0]], "relaxed_in": "r²SCAN", "starting_structure": "a measured one from the Crystallography Open Database"}, "ground_state": {"method": "r²SCAN", "program": "dft", "energy_above_hull_meV_per_atom": 0, "magnetic_order": "none"}, "notes_on_the_results": {"notes": ["The undoped crystal's own electrons and holes change the coefficient by 10 μV/K or more up to 10¹⁸ per cm³ at 600 K and up to 10¹⁹ at 900 K, and the second set's often at heavier doping and lower temperature too. Those values hang on the gap, and on giving electrons and holes the same relaxation time. r²SCAN usually makes a gap too narrow. HSE06 gives these bands a gap of 0.51 eV.", "The bands have a gap of 0.36 eV, against a gap of 0.39 eV without spin–orbit coupling.", "Within 0.3 eV of their bottom, the conduction bands have minima at Γ (one valley).", "A null Seebeck coefficient at one doping is where the Fermi level would lie over 0.5 eV beyond the gap, which wasn't calculated.", "The remaining notes are on the crystal's structure and ground state.", "In r²SCAN, a gap as narrow as this crystal's is often half the real one, or less."]}, "run_times": {"this_property": ["r²SCAN+SOC single point with band energies, 4 runs (12 atoms, 80 k-points): from 9 s (bands at 5 k-points) to 21 s (bands at 59 k-points) on 16 vCPUs (AMD EPYC), summing to 65 s.", "BoltzTraP2, band interpolation and Boltzmann transport (12 atoms, 7 bands, 140 irreducible k-points): 11 s on 4 vCPUs (AMD EPYC).", "BoltzTraP2, band interpolation and search for valleys (12 atoms, 7 bands, 140 irreducible k-points): 7 s on 4 vCPUs (AMD EPYC).", "Together these used 19 vCPU-minutes."]}}